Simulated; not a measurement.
{"material": "amorphous Y₀.₈Pr₀.₂O₁.₅ on Si", "family": "amorphous insulators on silicon, germanium and other cubic channels", "design": {"channel": "Si", "host": "Y", "guest": "Pr", "share": 0.2, "nitrogen": 0}, "what": "band alignment of amorphous Y₀.₈Pr₀.₂O₁.₅ and Si(001), as the mean of 10 stacks", "method": "A stack is periodic, with two abrupt interfaces on Si(001), and has no native oxide, interlayer, hydrogen or fixed charge. The insulator has just enough extra anions to take the electrons of the faces' cut bonds. The insulator was melted and quenched between the faces by the learned potential PET-MAD, with every mass set to 25 u, under restraints that keep the channel whole, its back bonds free of anions, the anions apart and the film unpolarised. Then r²SCAN relaxed it for up to about eight steps at one k-point, with the channel's inner planes held, and lined up the two sides by the potentials at their atoms. The insulator's edges are medians over 6 cells of the glass alone, which PET-MAD quenched and r²SCAN relaxed. They are from PBE0 with 1/ε∞ of exact exchange, in one snapshot of PET-MAD's zero-point and 300 K vibrations. The channel's edges are HSE06's at r²SCAN's lattice, with the valence edge raised as spin–orbit coupling raises r²SCAN's. The code is our DFT code, but for the channel's lattice and spin–orbit shift and the glass's ε∞, which are VASP's. The optical permittivity is from r²SCAN in VASP.", "check_against_measurements": {"summary": "This method failed its check, against internal photoemission from one group on 12 channels and photoemission from seven groups on silicon. Between channels, a change in the insulator's conduction edge over the channel's valence edge was 0.68 eV off (root mean square), where 0.5 was allowed and predicting no change gives 0.70. A change of insulator was 0.69 eV off for electrons, against 0.64, and 0.87 for holes, against 0.92. Without silica, both were about twice as far off as predicting no change. Against internal photoemission, the conduction edges of insulators other than silica lay 0.5 eV too low on silicon, on average, and 0.5 eV too high on germanium. Barriers for holes were 0.7 eV too high on average, and Al₂O₃'s and HfO₂'s on silicon 0.9 to 2.3 eV too high. Nine of the alloy channels weren't compared, SiGe among them. The channel's gap, which the barrier for electrons subtracts, is unchecked, as are the density, the permittivity and the bonds.", "properties": {}}, "known_limit": "Where our DFT code holds a lanthanide's 4f shell in the core, it uses pslibrary's PAW files with an added f projector. That projector was set by agreement with VASP, so a repeat in VASP isn't wholly independent.", "caveats": ["The potential feels no long-range field, and it sets where the ions near the interface end up, and so the interface's dipole. Melting eight pairs again in r²SCAN moved their mean barriers by up to 0.7 eV, and the standard errors leave that out.", "A stack has a gap if r²SCAN gives it over 0.3 eV at its one k-point. The others are averaged in, and the mean is unsound if they are the majority.", "The learned potential treated Pr as La. DFT has Pr with its 4f shell in the core, so the edges leave out any 4f levels.", "By our own rule, a cell is partly crystallised if its cations' strongest Bragg peak is over half a perfect crystal's. Glassy ones have 0.15 to 0.4 of it, and some lie between.", "The hybrid's gaps of these glasses can miss those of real films by about 2 eV either way. Silica's is 9.9 eV against a measured 8.9 (Afanas'ev and Stesmans, 2000)."], "against_photoemission": "This very pair wasn't compared. In the check's Y₂O₃ on Si, the insulator's conduction edge over the channel's valence edge is 0.13 eV below the median of 2 series of measurements (whose values span 0.4 eV), and the barrier for holes is 0.14 eV below the median of 2 series of measurements (whose values span 0.8 eV). This design may miss by another amount.", "percent_of_stacks_with_a_gap": 90.0, "channel_gap_ev": 1.117, "values": {"electron_barrier_ev": 1.777, "hole_barrier_ev": 2.537, "insulator_gap_ev": 5.431, "density_g_cm3": 5.183, "optical_permittivity": 3.825}, "standard_errors_of_sampling": {"electron_barrier_ev": 0.194, "hole_barrier_ev": 0.18, "insulator_gap_ev": 0.068, "density_g_cm3": 0.029, "optical_permittivity": 0.014}, "standard_deviation_between_stacks_ev": 0.561, "with_the_glass_edges_from": {"r2scan": {"electron_barrier_ev": 1.311, "hole_barrier_ev": 1.504}, "hse06": {"electron_barrier_ev": 1.581, "hole_barrier_ev": 2.215}, "dielectric_dependent_pbe0_at_rest": {"electron_barrier_ev": 1.952, "hole_barrier_ev": 2.682}}, "partly_crystallised_but_counted_with_the_rest": {"stacks": "0 of 10", "cells_of_the_glass": "0 of 6"}, "definitions": "The barrier for holes is the channel's valence edge less the insulator's, and that for electrons is the insulator's conduction edge less the channel's. By our own rule, the glass's valence edge passes over one filled level for every 20 anions, which in oxides usually puts it 0.2 to 0.7 eV under the highest, and with nitrogen can put it further. Its conduction edge passes over up to as many empty levels that are spread over fewer than ten atoms.", "run_times": ["r²SCAN and HSE06 on the channel's crystal in our DFT code (8 atoms): 26 s on 16 vCPUs (Intel Xeon).", "melt, quench and vibrations of the glass with PET-MAD, 6 runs (100 atoms): 2,038 to 2,684 s each on 4 vCPUs (AMD EPYC).", "r²SCAN relaxation of the glass in our DFT code, 6 runs (100 atoms): 202 to 702 s each on 16 vCPUs (AMD EPYC).", "levels of the glass in our DFT code, once with HSE06 and twice with dielectric-dependent PBE0, 6 runs (100 atoms): 234 to 413 s each on 16 vCPUs (AMD EPYC, Intel Xeon).", "melt and quench of the insulator on the channel with PET-MAD, 10 runs (214 atoms): 540 to 1,103 s each on 16 vCPUs (AMD EPYC, Intel Xeon).", "r²SCAN relaxation of the stack in our DFT code, 10 runs (214 atoms): 130 to 436 s each on 16 vCPUs (AMD EPYC, Intel Xeon)."]}